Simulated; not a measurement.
{"formula": "LaCo3Cr4O12", "space_group": "Im-3", "property": "magnetic ground state among collinear orders", "method": {"name": "r²SCAN+U (U = 2.3 eV on Co and 1 eV on Cr)", "program": "dft", "known_error": "On oxides and halides with a U in our tests, it told rightly whether a magnet has a net moment or is an antiferromagnet in 158 of 184, missed measured ordered moments by 0.3 μB on average, and gave an order to 10 of 11 that really have none. Its competing phases and elements may have used one too. Put on one zero, their energies agreed within 0.13 meV per atom in nine of ten, but about one magnetic run in fifty ended in another state."}, "notes": ["The moments are spins alone, and a site's is that within a sphere whose radius is about 0.4 of its atom's shortest bond.", "In our tests on oxides, the gap in r²SCAN with a U missed measured ones by 0.5 eV on average, and was about as often too wide as too narrow."], "caution": "Some of these results are doubtful; see the notes after them.", "structure": {"cell": {"a": 7.349}, "sites": [["La", "2a", 0, 0, 0], ["Co", "6b", 0, 0.5, 0.5], ["Cr", "8c", 0.25, 0.25, 0.25], ["O", "24g", 0, 0.1746, 0.312]], "relaxed_in": "r²SCAN+U (U = 2.3 eV on Co and 1 eV on Cr)", "starting_structure": "a calculated one from the Alexandria database"}, "values": {"magnetic_order": "antiferromagnetic", "kind_of_order_is_decided_in_this_method": true, "net_moment_μB_per_formula_unit": 0.0, "site_moments_μB": {"Co": [1.86, -1.86], "Cr": [2.32, -2.32]}, "list_of_orders": [{"order": "the ground state's order (spins opposed in half of the Co–Cr pairs at 3.19 Å, all of the Co–Co pairs at 3.68 Å and all of the Cr–Cr pairs at 3.68 Å)", "energy_meV_per_magnetic_atom": -14.5}, {"order": "spins opposed in 1/4 of the Co–Cr pairs at 3.19 Å, none of the Co–Co pairs at 3.68 Å and half of the Cr–Cr pairs at 3.68 Å", "energy_meV_per_magnetic_atom": -3.9}, {"order": "spins opposed in half of the Co–Cr pairs at 3.19 Å, 2/3 of the Co–Co pairs at 3.68 Å and 2/3 of the Cr–Cr pairs at 3.68 Å", "energy_meV_per_magnetic_atom": -2.8}, {"order": "parallel spins", "energy_meV_per_magnetic_atom": 0}, {"order": "Co opposed to Cr (spins opposed in all of the Co–Cr pairs at 3.19 Å, none of the Co–Co pairs at 3.68 Å and none of the Cr–Cr pairs at 3.68 Å)", "energy_meV_per_magnetic_atom": 45}]}, "ground_state": {"method": "r²SCAN+U", "program": "dft", "energy_above_hull_meV_per_atom": 62}, "notes_on_the_results": {"notes": ["By their coarse meshes of k-points, the list's energies can be several meV off.", "Spins are opposed in half of the Co–Cr pairs at 3.18 Å and in all of the Co–Co pairs at 3.67 Å. The spins form (111) layers 1.1 Å apart, two up and two down.", "This is the lowest state found from 27 collinear starts. The list's distances and energies, per Co or Cr atom, are from rougher runs with fewer k-points, on the structure relaxed from parallel spins. With the two compared states relaxed and with the full k-points, this state lies 19.4 meV per Co or Cr atom below parallel spins. The list leaves out further states, from −1.8 up.", "The electrons with a U may settle in several states, and this is the lowest that a search found in this cell."]}}